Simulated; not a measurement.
{"formula": "MnInF3", "space_group": "Ama2", "property": "band gap and magnetic moments under pressure", "method": {"name": "r²SCAN+U (U = 1.7 eV on Mn), from cells of slightly less and more volume with the shape and atoms relaxed, at 0 K", "program": "dft", "known_error": "In our tests of r²SCAN on nine mostly stiff crystals without moments, the gap's dE/d ln V was on average 1.0 eV from the measured one and its dE/dP 7 meV per GPa, though a soft crystal's error per GPa can be many times that, and those tests say nothing of a magnet's slopes."}, "notes": ["The remaining notes are on the crystal's structure and ground state.", "In our tests on five chlorides and bromides, the gap in r²SCAN with a U was up to 1.5 eV too narrow. We have tested no fluoride, whose gap may be several eV too narrow.", "r²SCAN+U can choose the wrong magnetic order, or give one to a crystal that really has none."], "caution": "Some of these results are doubtful; see the notes after them.", "values": {"gap_slope_with_pressure_meV_per_GPa": -143, "gap_slope_with_log_volume_eV": 1.76, "least_direct_gap_slope_with_log_volume_eV": 0.04, "log_moment_slope_with_log_volume": 0.01, "hydrostatic_bulk_modulus_GPa": 12.3}, "structure": {"cell": {"a": 4.039, "b": 13.65, "c": 6.732}, "sites": [["Mn", "4b", 0.25, 0.0995, 0], ["In", "4b", 0.25, 0.3737, 0.0018], ["F", "4b", 0.25, 0.1149, 0.2984], ["F", "4b", 0.25, 0.2266, 0.8555], ["F", "4b", 0.25, 0.4398, 0.4938]], "relaxed_in": "r²SCAN+U (U = 1.7 eV on Mn)", "starting_structure": "a calculated one from the Alexandria database"}, "ground_state": {"method": "r²SCAN+U", "program": "dft", "energy_above_hull_meV_per_atom": 126, "band_gap_eV": 2.5, "magnetic_order": "antiferromagnetic"}, "notes_on_the_results": {"notes": ["With 2% less and more volume (steps of 0.02 in ln V), and the shape and atoms relaxed, in the same magnetic order, the pressure changes by +0.25 and −0.24 GPa, which is a bulk modulus of 12.3 GPa. Each 1% of volume changes a by −0.02%, b by 0.47% and c by 0.55%.", "The r²SCAN+U gap changes by −35 meV when squeezed and by +35 meV when stretched, so dE/d ln V is 1.76 eV and dE/dP is −142.9 meV per GPa.", "The least direct gap changes by 0 meV when squeezed and by +2 meV when stretched, so its dE/d ln V is 0.04 eV and its dE/dP is −3.6 meV per GPa. The two sides differ, so that slope is rough.", "The integral of the spin density's size, which is 0.99 μB per atom, changes by −0.01% when squeezed and by +0.01% when stretched, so d ln m/d ln V is 0.01.", "In this method a strain lowers the structure's energy, so it is mechanically unstable, and these results are for it with its symmetry kept.", "A slope of under 1 eV in the volume is within the method's error, so even its sign is unsure.", "The remaining notes are on the crystal's structure and ground state.", "Another structure of this formula, one from the Materials Project in space group R3m, lies 72 meV per atom below the crystal."]}, "run_times": {"this_property": ["r²SCAN+U relaxation in a fixed cell, 9 runs (20 atoms, 120 k-points, spin-polarised): from 37 s (2 steps) to 1.8 min (5 steps) on 16 vCPUs (Intel Xeon), summing to 11 min.", "r²SCAN+U single point with band energies, 3 runs (20 atoms, 120 k-points, bands at 47 k-points, spin-polarised): 29 to 43 s each on 16 vCPUs (Intel Xeon), summing to 1.9 min.", "Together these used 3.4 vCPU-hours."]}}